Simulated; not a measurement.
{"formula": "La10Ga3Sb3", "space_group": "P-62m", "property": "Bader charges", "method": {"name": "r²SCAN, with Bader's analysis of the density", "program": "our DFT code", "known_error": "In our tests on over 100 crystals, our DFT code's and VASP's mean charges of an element differed by 0.01 e in the median, and by about 0.3 e at most, in perchlorates, where our DFT code's match a calculation with all the electrons."}, "notes": ["Sites are numbered by element in the order of the structure's list, and are given only where an element's atoms differ by 0.05 e or more.", "A Bader charge is not an oxidation state: in a salt it's usually smaller, and in an alloy it also counts how the atoms share the space.", "Our own script averages the atoms' charges, and gives any maximum of the density on a bond between two like atoms of a non-metal or metalloid to those atoms.", "Electrons between the atoms, as in an electride, count as an atom's unless the density has a maximum there.", "The values leave out spin–orbit coupling.", "The remaining notes are on the crystal's structure and ground state.", "r²SCAN can give a metal moments that are too large, or that the real one lacks, and can choose the wrong order."], "caution": "The crystal's structure or ground state is in some doubt; see the notes after the results.", "values": {"mean_charges_e": {"La": 1.1, "Ga": -1.83, "Sb": -1.84}, "charges_of_unlike_sites_e": {"La1": 1.17, "La2": 1.08, "La3": 1.07}, "mean_basin_volumes_Å3": {"La": 29.0, "Ga": 37.4, "Sb": 41.0}}, "structure": {"cell": {"a": 9.432, "c": 6.817}, "sites": [["La", "3f", 0.2664, 0, 0], ["La", "3g", 0.74, 0, 0.5], ["La", "4h", "1/3", "2/3", 0.2491], ["Ga", "3f", 0.6205, 0, 0], ["Sb", "3g", 0.3846, 0, 0.5]], "relaxed_in": "r²SCAN", "starting_structure": "a calculated one from the Alexandria database"}, "ground_state": {"method": "r²SCAN", "program": "our DFT code", "energy_above_hull_meV_per_atom": 59, "magnetic_order": "ferromagnetic", "kind_of_order_is_decided_in_this_method": false}, "notes_on_the_results": {"notes": ["The remaining notes are on the crystal's structure and ground state.", "The magnetic order is undecided, since the lowest states are too close to rank with confidence."]}, "run_times": {"this_property": ["Our DFT code, r²SCAN single point with Bader charges (16 atoms, 216 k-points, spin-polarised): 3.0 min on 16 vCPUs (Intel Xeon)."]}}